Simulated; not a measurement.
{"series": "Films of LuIr3B2 (space group P6/mmm) with diffuse faces", "what_changes": "the face and the current's direction", "about": "These values are gathered from the members' own records, and the series may have further members that aren't given here. A pair of members is compared in the methods that have both. The methods disagree on it if two put it in opposite orders, each by more than any stated margin, and it's otherwise too close to tell if one is within that margin. Signs are counted likewise. A percentage is null where the mean size is within the margin. Agreement between methods doesn't show that they're right.", "quantities": [{"quantity": "the resistivity at 10 nm and 295 K, in µΩ cm", "methods_and_checks": ["Plane-wave PAW DFT, on perfect crystals, each at its functional's own 0 K lattice. Each film or square line is a flawless single crystal at 295 K, with the bulk's bands, and with walls that are assumed to scatter every electron diffusely. Grain boundaries, liners, surface states and confinement are left out, so the narrowest widths only show that model's limit. It's solved in the relaxation-time approximation, in which each state takes the transport time of the nearest patch of the Fermi surface in the bulk's full Boltzmann solution for scattering by phonons. A mean is over 192 evenly spread orientations, as for long grains in series. This model passed its lab check on elemental metals' films. With diffuse faces the main method differed from 16 measured rises in resistivity of thin single-crystal films, of 6 elemental metals and nearly all from one laboratory, by 39% on average (12 too low), where our limit for passing is 50%, and gave about half of the one magnet's. It differed from 12 less certain values by a factor of 1.5 on average. An earlier study of this model missed a stricter limit on more films. Lines are unchecked. No compound has a firm check. The indices count a conventional cell whose a, b and c are 5.41, 5.41 and 3.11 Å. In r²SCAN, PBEsol and RPBE the program warned that its phonons hadn't converged with their meshes. Its lattice has imaginary harmonic phonons at 295 K in r²SCAN, PBEsol and r²SCAN with spin–orbit coupling, of up to 2.6i meV. Whether the real crystal keeps this structure wasn't calculated."], "members": [{"member": "(0001), with the current along [11-20]", "RPBE": 129.0}, {"member": "(0001), with the current at right angles to [11-20]", "RPBE": 129.0}, {"member": "(10-10), with the current along [0001]", "RPBE": 30.4}, {"member": "(10-10), with the current at right angles to [0001]", "RPBE": 131.0}, {"member": "(11-20), with the current along [0001]", "RPBE": 30.5}, {"member": "(11-20), with the current at right angles to [0001]", "RPBE": 130.0}, {"member": "(10-11), with the current along [-12-10]", "RPBE": 133.0}, {"member": "(10-11), with the current at right angles to [-12-10]", "RPBE": 106.0}]}]}